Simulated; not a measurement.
{"formula": "CaFeGe2O6", "space_group": "P2_1/c", "property": "refractive index and optical absorption", "method": {"name": "r²SCAN+U by independent particles, moved to HSE06's gap, without excitons, local fields, phonons or spin–orbit coupling", "program": "dft", "known_error": "We have no test on magnets, and in our tests on 54 other crystals with direct gaps over 1.2 eV, it missed the refractive index measured below the gap by 3% on average."}, "notes": ["In a magnet one shift for all transitions is crude, and those within an ion's own shell, which colour many such crystals, are missing.", "The onsets share the error of HSE06's gap. In our tests on 44 magnetic insulators of 3d metals, HSE06 missed the measured gap, mostly an edge of absorption, by 0.7 eV on average, and was usually too wide.", "The remaining notes are on the crystal's structure and ground state.", "In our tests on oxides, the gap in r²SCAN with a U missed measured ones by 0.5 eV on average, and was about as often too wide as too narrow.", "r²SCAN+U can choose the wrong magnetic order, or give one to a crystal that really has none."], "caution": "The crystal's structure or ground state is in some doubt; see the notes after the results.", "structure": {"cell": {"a": 10.326, "b": 9.088, "c": 5.266, "beta": 104.85}, "sites": [["Ca", "4e", 0.225, 0.0501, 0.0353], ["Fe", "4e", 0.2648, 0.663, 0.0372], ["Ge", "4e", 0.0146, 0.1486, 0.4022], ["Ge", "4e", 0.4558, 0.1519, 0.6822], ["O", "4e", 0.0821, 0.525, 0.8522], ["O", "4e", 0.1049, 0.2449, 0.6898], ["O", "4e", 0.1463, 0.6715, 0.3089], ["O", "4e", 0.3611, 0.0083, 0.7445], ["O", "4e", 0.371, 0.6459, 0.74], ["O", "4e", 0.3983, 0.194, 0.3386]], "relaxed_in": "r²SCAN+U (U = 2.5 eV on Fe)", "starting_structure": "a calculated one from the Materials Project"}, "values": {"refractive_index_at_long_wavelengths": 1.87, "electronic_permittivity": 3.5, "refractive_index_at_589_nm": 1.91, "refractive_index_at_589_nm_by_polarisation": {"along b": 1.9, "nearly perpendicular to the ab plane": 1.9, "at 8° from a": 1.93}, "birefringence_at_long_wavelengths": 0.023, "birefringence_at_589_nm": 0.028, "abbe_number": null, "onset_of_direct_absorption_at_1_per_μm_eV": 3.79, "onset_above_band_gap_eV": 1.49, "onset_of_direct_absorption_at_10_per_μm_eV": 5.2, "direct_absorption_at_589_nm_per_μm": 0, "efficiency_of_an_ideal_solar_cell_0.5_μm_thick_by_direct_absorption_percent": 1.8}, "ground_state": {"method": "r²SCAN+U", "program": "dft", "energy_above_hull_meV_per_atom": 24, "magnetic_order": "antiferromagnetic"}, "notes_on_the_results": {"notes": ["Every transition is moved up by 0.51 eV, which makes the least direct gap 2.30 eV, as in HSE06. That is also its band gap.", "The transition across r²SCAN+U's least direct gap, at Γ, is forbidden or nearly so: its Kane energy 2|p|²/m is under 0.01 eV. The first transition at that point whose mean Kane energy is 1 eV or more lies 2.35 eV higher.", "Direct absorption that is under 1 per μm, but can still matter in a thick piece, begins at the least direct gap of 2.30 eV.", "Some polarisation reaches 1 per μm at 3.59 eV, and at 3.94 eV all of them do, a spread of 0.35 eV. The first polarisation lies at 15° from a and the last at 48° from a, 63° apart.", "The mean index rises by 0.0301 from 656 to 486 nm, for an Abbe number of 30.1, which doesn't count, since the crystal absorbs at or near those wavelengths.", "Sunlight (AM1.5G) offers 9.0 mA/cm² above the band gap of 2.30 eV, of which a film 500 nm thick on a mirror, with no reflection at its front, absorbs 1.0. With only the radiative loss of a perfect absorber with that gap, a film's efficiency would be 1.8%.", "The remaining notes are on the crystal's structure and ground state.", "Started from a learned potential's guess instead, DFT relaxes the crystal into another form, with space group P2_1/c and 12.16 Å³ per atom, which is 18 meV per atom lower.", "Another structure of this formula, one from the Materials Project in space group C2/c, lies 18 meV per atom below the crystal."]}, "run_times": {"this_property": ["HSE06 single point with band energies (40 atoms, 16 k-points, bands at 4 k-points, spin-polarised): 3.8 min on 32 vCPUs (Intel Xeon).", "r²SCAN+U single point with independent-particle optics (40 atoms, 84 k-points, 328 bands, k·p interpolation between the k-points, spin-polarised): 8.3 min on 16 vCPUs (Intel Xeon).", "r²SCAN+U single point with independent-particle optics (40 atoms, 84 k-points, 1 k-point for the optics, 95 empty bands, spin-polarised): 22 min on 16 vCPUs (Intel Xeon).", "Together these used 10 vCPU-hours."]}}